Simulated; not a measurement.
{"title": "Si₃H₈(g) → Si₂H₅* + SiH₃*, at the two atoms of the upper terrace's last dimer (bare Si and bare Si) on otherwise H-covered Si(001)-2×1 with rebonded SB steps", "sort": "dissociative adsorption", "process": "epitaxy on Si from the vapour, or its doping, pretreatment or contamination", "equation": "Si₃H₈(g) → Si₂H₅* + SiH₃*", "surface": "H-covered Si(001)-2×1 with rebonded SB steps: a strip of the top layer, three dimers long, that repeats every eight surface spacings. The steps cross its dimer rows, and the lower terrace's first atoms are bonded to their edges. Each dangling bond bears H, except at the reacting site. The site is the two atoms of the upper terrace's last dimer (Si and Si), which are bare. What it costs to uncover a site isn't counted. In the equation, * marks a group on the surface.", "molecules": ["trisilane"], "series": [{"series": "dissociative adsorption, as the reaction changes (crystal: Si; face: (001)-2×1 with rebonded SB steps; cover of the other sites: H; at the two atoms of the upper terrace's last dimer (bare Si and bare Si))", "what_changes": "the reaction", "here": "Si₃H₈(g) → Si₂H₅* + SiH₃*"}, {"series": "dissociative adsorption, as the site changes (reaction: Si₃H₈(g) → Si₂H₅* + SiH₃*; crystal: Si; face: (001)-2×1 with rebonded SB steps; cover of the other sites: H)", "what_changes": "the site", "here": "at the two atoms of the upper terrace's last dimer (bare Si and bare Si)"}], "method": {"slab": "The slab has 7 atomic layers, and was built at the bulk's r²SCAN+rVV10 lattice constants. Its lowest two layers are held, as is the underside's ending of H. The top's reconstruction and cover were chosen, and weren't tested against others. For this record DFT relaxed all but the 128 held atoms of the slab's 294 (Si₂₀₄H₉₀), in a periodic cell of 15.37 by 30.75 Å at 90° (4.73 nm²) that is 27.5 Å high.", "dft": "Plane-wave PAW DFT in our DFT code, with a cutoff of 510 eV (around which the plane waves fade out), the single k-point (0.25, 0.25), Gaussian smearing of 0.02 eV and a dipole correction. Each gas is one molecule in a box, at the same cutoff. Structures were converged on r²SCAN+rVV10's own forces, to 0.03 eV/Å unless a doubt says otherwise, by our optimiser, in which a learned potential only chooses the next point. Each energy is then a single point with a search for lower electronic states, magnetic ones included. The values in HSE06-D3(BJ), rev-vdW-DF2 and RPBE are such single points on r²SCAN+rVV10's structures, and not those methods' own minima or saddles. RPBE has no dispersion term, so can put a state that dispersion binds, as it does a large adsorbed molecule, far too high.", "search": "Paths were searched with the potential PET-MAD (PET-MAD-S 1.6, learned from r²SCAN without spin), with D3(BJ) added. From 2 choices of reacting atoms it relaxed 112 poses with the bonds half made, tried to climb from 21 of them to saddles, and drove the bonds from 10 other starts, and found 9 paths, repeats included. 3 of the lowest paths were then tried in DFT. The record gives one that runs downhill from the gas if there is one, and otherwise the lowest, preferring those without side reactions. Each saddle has a negative curvature in DFT, and was followed down on both sides. A lower path, or another reaction altogether, may exist. Any barrier between the gas and the path's start wasn't searched for in DFT.", "clusters": "A value “on a cluster” is the slab's in HSE06-D3(BJ), plus the named method's less HSE06-D3(BJ)'s on H20Si12, which is cut from each structure around the reacting atoms, with H on its 12 cut bonds. A gas is its own cluster. Those runs are our DFT code's, all-electron and scalar-relativistic, with the functionals in x2c-TZVPPall with added diffuse functions, and with no counterpoise correction. CCSD(T) is on restricted Hartree–Fock orbitals, with a frozen core and frozen natural orbitals, in x2c-TZVPPall, and MP2 adds the step to x2c-QZVPPall with diffuse functions, without extrapolating. Whatever the cluster leaves out, such as most of a molecule's binding by dispersion, stays the hybrid's. As a test of the cut, the change from r²SCAN+rVV10 to HSE06-D3(BJ) in the reaction energy differs by 0.10 eV between cluster and slab, or 4% of that value.", "zero_point_terms": "They are harmonic, from the vibrations of 17 atoms at and around the reacting bonds, with all the others held. Each is for r²SCAN+rVV10's own states, and needn't suit a method whose value is between others."}, "known_errors": ["This sort of step missed our check against measurements. Against 3 measured activation energies of hydrides' and HCl's sticking on Si(001) and Ge(001), with zero-point terms added and the lowest of our mechanisms for each, r²SCAN+rVV10 was off by 0.33 eV on average (98% of their mean size), and too low in each. On the same structures the error was 0.26 eV (77%) in HSE06-D3(BJ), 0.21 eV (62%) in rev-vdW-DF2, 0.19 eV (57%) in RPBE. An apparent activation energy of sticking is only a rough measure of the saddle's energy from the gas.", "In 94 random steps of this kind, a second search with two to four times the tries found a path more than 0.1 eV lower, or one with no barrier, in 6, where barriers averaged 1.0 eV. Six slower ones hadn't ended, and neither search can find a mechanism that wasn't among its routes.", "On our structures, mostly of non-metals, VASP's single points repeated 133 of r²SCAN+rVV10's barriers to 0.008 eV on average (1% of their mean size), and 159 reaction energies to 0.012 eV (1%). A finer k-mesh moved such values by under 0.01 eV on average (under 1%), and by 0.17 eV at most.", "Energies are electronic ones, extrapolated to no smearing, with no zero-point, thermal or entropy terms and no spin–orbit coupling. They hold for this slab and coverage, and the slab's size wasn't varied for this case."], "reacting_bonds": {"site_and_mechanism": "Si₂H₅ goes to a surface Si atom and SiH₃ to the other", "bonds_to_form": ["Si295–Si4", "Si296–Si3"], "bonds_to_break": ["Si295–Si296"]}, "outcome": "One saddle was found on the path.", "values": [{"quantity": "barrier", "definition": "The energy of the saddle less that of the adsorbed complex. The path itself starts 0.03 eV above the latter, and no barrier between those two was calculated.", "eV": {"r²SCAN+rVV10": 0.48, "CCSD(T) on a cluster": null, "HSE06-D3(BJ)": 0.55, "rev-vdW-DF2": 0.53, "RPBE": 0.27, "ωB97M-V on a cluster": null}, "agreement": "The slab's 3 methods with dispersion span 0.07 eV, or 15% of r²SCAN+rVV10's value.", "zero_point_term_to_add_eV": {"r²SCAN+rVV10": -0.01}}, {"quantity": "saddle's energy from the gas", "definition": "The energy of the saddle less that of the reactants apart. It's negative where the saddle lies below the gas's level.", "eV": {"r²SCAN+rVV10": 0.03, "CCSD(T) on a cluster": 0.25, "HSE06-D3(BJ)": -0.14, "rev-vdW-DF2": 0.01, "RPBE": 0.62, "ωB97M-V on a cluster": 0.06}, "agreement": "The slab's 3 methods with dispersion lie on both sides of zero, and span 0.17 eV.", "zero_point_term_to_add_eV": {"r²SCAN+rVV10": -0.01}}, {"quantity": "reverse barrier", "definition": "The energy of the saddle less that of the path's end.", "eV": {"r²SCAN+rVV10": 2.64, "CCSD(T) on a cluster": 2.93, "HSE06-D3(BJ)": 2.71, "rev-vdW-DF2": 2.48, "RPBE": 2.35, "ωB97M-V on a cluster": 2.87}, "agreement": "The slab's 3 methods with dispersion span 0.23 eV, or 9% of r²SCAN+rVV10's value.", "zero_point_term_to_add_eV": {"r²SCAN+rVV10": -0.06}}, {"quantity": "largest rise", "definition": "Each method's own largest rise from one state to a later one, between the reactants and the products, among the states that it calculated. In r²SCAN+rVV10 it's from the adsorbed complex to the saddle.", "eV": {"r²SCAN+rVV10": 0.48, "CCSD(T) on a cluster": null, "HSE06-D3(BJ)": 0.55, "rev-vdW-DF2": 0.53, "RPBE": 0.62, "ωB97M-V on a cluster": null}, "agreement": "The slab's 3 methods with dispersion span 0.07 eV, or 15% of r²SCAN+rVV10's value.", "zero_point_term_to_add_eV": {"r²SCAN+rVV10": -0.01}}, {"quantity": "adsorption energy", "definition": "The energy of the adsorbed complex less that of the reactants apart. It's negative where the gas binds, before it reacts. Only places near the reacting sites were searched.", "eV": {"r²SCAN+rVV10": -0.45, "CCSD(T) on a cluster": null, "HSE06-D3(BJ)": -0.7, "rev-vdW-DF2": -0.52, "RPBE": 0.34, "ωB97M-V on a cluster": null}, "agreement": "The slab's 3 methods with dispersion agree on the sign, and span 0.25 eV, or 56% of r²SCAN+rVV10's value. RPBE, without dispersion, has the opposite sign to r²SCAN+rVV10.", "zero_point_term_to_add_eV": {"r²SCAN+rVV10": 0.0}}, {"quantity": "reaction energy", "definition": "The energy of the path's end less that of the reactants apart. It's negative where the step releases energy. The product is the minimum in which this path ends, and may not be the lowest.", "eV": {"r²SCAN+rVV10": -2.61, "CCSD(T) on a cluster": -2.68, "HSE06-D3(BJ)": -2.86, "rev-vdW-DF2": -2.47, "RPBE": -1.73, "ωB97M-V on a cluster": -2.81}, "agreement": "The slab's 3 methods with dispersion agree on the sign, and span 0.39 eV, or 15% of r²SCAN+rVV10's value. RPBE, without dispersion, has the same sign as r²SCAN+rVV10.", "zero_point_term_to_add_eV": {"r²SCAN+rVV10": 0.05}}], "rate_constants": {"about": "log₁₀ of rates in s⁻¹ over one saddle at one site, by harmonic transition-state theory. Each takes its method's energies, and r²SCAN+rVV10's quantum vibrations of the atoms that the zero-point terms cover, with those under 50 cm⁻¹ raised to that. The spread is that of the methods with dispersion. It isn't the whole error, since tunnelling, other paths, anharmonic motion and the other atoms' entropy are left out. None is given where a barrier is too low for the theory, or from a molecule that the method binds by under 3kT. They haven't been checked against measurements, and aren't rates of growth or etching.", "tables": [{"of": "From the gas over the saddle. It's for a free site and an ideal gas at 1 Torr, and holds while adsorbed molecules mostly desorb again. None is given where they would mostly fill the site.", "rates": [{"celsius": 400, "log10_per_second": {"r²SCAN+rVV10": -0.1, "CCSD(T) on a cluster": -1.7, "HSE06-D3(BJ)": 1.2, "rev-vdW-DF2": 0.0, "RPBE": -4.5, "ωB97M-V on a cluster": -0.3}, "spread_in_decades": 2.9}, {"celsius": 600, "log10_per_second": {"r²SCAN+rVV10": 0.1, "CCSD(T) on a cluster": -1.1, "HSE06-D3(BJ)": 1.1, "rev-vdW-DF2": 0.2, "RPBE": -3.3, "ωB97M-V on a cluster": -0.1}, "spread_in_decades": 2.2}, {"celsius": 800, "log10_per_second": {"r²SCAN+rVV10": 0.3, "CCSD(T) on a cluster": -0.7, "HSE06-D3(BJ)": 1.1, "rev-vdW-DF2": 0.4, "RPBE": -2.5, "ωB97M-V on a cluster": 0.1}, "spread_in_decades": 1.8}, {"celsius": 1000, "log10_per_second": {"r²SCAN+rVV10": 0.4, "CCSD(T) on a cluster": -0.4, "HSE06-D3(BJ)": 1.1, "rev-vdW-DF2": 0.5, "RPBE": -1.9, "ωB97M-V on a cluster": 0.3}, "spread_in_decades": 1.5}]}, {"of": "From the adsorbed complex over the saddle. The molecule can desorb instead, so this doesn't rank gases by how readily they react.", "rates": [{"celsius": 400, "log10_per_second": {"r²SCAN+rVV10": 8.6, "HSE06-D3(BJ)": 8.1, "rev-vdW-DF2": 8.3, "RPBE": null}, "spread_in_decades": 0.5}, {"celsius": 600, "log10_per_second": {"r²SCAN+rVV10": 9.4, "HSE06-D3(BJ)": 9.0, "rev-vdW-DF2": 9.1, "RPBE": null}, "spread_in_decades": 0.4}, {"celsius": 800, "log10_per_second": {"r²SCAN+rVV10": 9.9, "HSE06-D3(BJ)": 9.6, "rev-vdW-DF2": 9.7, "RPBE": null}, "spread_in_decades": 0.3}, {"celsius": 1000, "log10_per_second": {"r²SCAN+rVV10": 10.3, "HSE06-D3(BJ)": 10.0, "rev-vdW-DF2": 10.1, "RPBE": null}, "spread_in_decades": 0.3}]}, {"of": "Backwards from the path's end over the saddle.", "rates": [{"celsius": 400, "log10_per_second": {"r²SCAN+rVV10": -6.7, "CCSD(T) on a cluster": -8.9, "HSE06-D3(BJ)": -7.3, "rev-vdW-DF2": -5.5, "RPBE": -4.5, "ωB97M-V on a cluster": -8.5}, "spread_in_decades": 3.4}, {"celsius": 600, "log10_per_second": {"r²SCAN+rVV10": -2.3, "CCSD(T) on a cluster": -4.0, "HSE06-D3(BJ)": -2.7, "rev-vdW-DF2": -1.4, "RPBE": -0.6, "ωB97M-V on a cluster": -3.6}, "spread_in_decades": 2.6}, {"celsius": 800, "log10_per_second": {"r²SCAN+rVV10": 0.5, "CCSD(T) on a cluster": -0.9, "HSE06-D3(BJ)": 0.2, "rev-vdW-DF2": 1.3, "RPBE": 1.9, "ωB97M-V on a cluster": -0.6}, "spread_in_decades": 2.2}, {"celsius": 1000, "log10_per_second": {"r²SCAN+rVV10": 2.4, "CCSD(T) on a cluster": 1.3, "HSE06-D3(BJ)": 2.1, "rev-vdW-DF2": 3.1, "RPBE": 3.6, "ωB97M-V on a cluster": 1.5}, "spread_in_decades": 1.8}]}]}, "notes": ["CCSD(T) on a cluster gave no energy for the adsorbed complex. The program warned that its cluster's electronic state or energy is doubtful.", "HSE06-D3(BJ)'s values, and those on a cluster that build on them, are less sure, since the program warned of the saddle and the adsorbed complex (dispersion reference change).", "ωB97M-V on a cluster gave no energy for the adsorbed complex. The program warned that its cluster's electronic state or energy is doubtful."], "states": {"about": "All of these are r²SCAN+rVV10's, unless a key names another method. An atom's number is its place in the cell, and a bonded neighbour is any atom within about 1.3 times the sum of the covalent radii, which at a saddle can be a mere contact. Energies count from the surface before the step, with any arriving gas far away. An imaginary wavenumber is from DFT's curvature along a direction that the optimiser's model gave, so its size is a lower limit. Stiff vibrations are the harmonic ones above 1300 cm⁻¹, of the atoms around the reacting bonds alone. Bader's charges are left out where their basins were doubtful, and on a slab with covalent bonds between like atoms, where their signs can mislead. Löwdin's are on another scale, and are too positive by the electrons that their orbitals miss, as their mean shows. Atoms' moments are Hirshfeld's. A slab's gap and edges are those of the whole thin slab at its k-points, surface states and underside included, so they aren't the material's own. Those points omit Γ, so they can overstate even the slab's gap, and serve only to compare states. Where a molecule has no bound empty level, its LUMO is a state of its box. The dipole is the whole cell's, and is positive where its positive end is on top.", "in_order": [{"state": "the surface before the step", "is": "a minimum", "bonded_neighbours_Å": {"Si3": "Si4 2.25, Si27 2.40, Si31 2.41", "Si4": "Si3 2.25, Si32 2.42, Si28 2.43"}, "loewdin_charges_e": {"Si3": 0.1, "Si4": -0.06, "mean of all atoms": 0.04}, "moments_muB": {"cell": 0.0, "Si4": -0.17, "Si3": 0.15}, "gap_eV": {"r²SCAN+rVV10": 0.88, "HSE06-D3(BJ)": 1.2}, "band_edges_from_the_vacuum_eV": {"r²SCAN+rVV10": {"highest_filled": -4.82, "lowest_empty": -3.94}, "HSE06-D3(BJ)": {"highest_filled": -4.94, "lowest_empty": -3.75}}, "dipole_e_Å": 0.43}, {"state": "the arriving gas", "is": "a molecule of Si₃H₈", "lengths_Å": {"Si295–Si296": 2.34}, "stiff_vibrations_per_cm": [2191, 2198, 2209, 2213, 2217, 2218, 2220, 2222], "bonded_neighbours_Å": {"Si295": "H305 1.49, H304 1.49, Si296 2.34, Si300 2.34", "Si296": "H297 1.48, H299 1.49, H298 1.49, Si295 2.34"}, "loewdin_charges_e": {"Si295": 0.24, "Si296": 0.4, "mean of all atoms": 0.05}, "homo_lumo_gap_eV": {"r²SCAN+rVV10": 6.35, "HSE06-D3(BJ)": 6.88}}, {"state": "the adsorbed complex", "is": "a minimum off the path, the lowest that was found with the gas whole, which may lie at another site", "energy_eV": -0.45, "lengths_Å": {"Si295–Si296": 2.34, "H304–Si3": 1.89, "Si295–Si3": 3.39}, "stiff_vibrations_per_cm": [1851, 2199, 2204, 2211, 2220, 2228, 2230, 2231], "bonded_neighbours_Å": {"Si3": "H304 1.89, Si4 2.33, Si27 2.42, Si31 2.45", "Si295": "H305 1.49, H304 1.54, Si300 2.34, Si296 2.34", "Si296": "H299 1.48, H298 1.48, H297 1.48, Si295 2.34", "H304": "Si295 1.54, Si3 1.89"}, "loewdin_charges_e": {"Si3": 0.22, "Si295": 0.31, "Si296": 0.4, "H304": -0.1, "mean of all atoms": 0.04}, "gap_eV": {"r²SCAN+rVV10": 0.92, "HSE06-D3(BJ)": 1.26}, "dipole_e_Å": 0.76, "other_bonds_since_the_reactants": "Si3–H304 formed"}, {"state": "the path's start", "is": "a minimum", "energy_eV": -0.42, "lengths_Å": {"Si295–Si4": 2.96, "Si296–Si3": 3.69, "Si295–Si296": 2.34}, "other_bonds_since_the_reactants": "Si4–H304 formed"}, {"state": "the saddle", "is": "a saddle", "energy_eV": 0.03, "lengths_Å": {"Si295–Si4": 2.88, "Si296–Si3": 2.62, "Si295–Si296": 2.49}, "angles_deg": {"Si296–Si295–Si4": 93, "Si295–Si296–Si3": 78}, "imaginary_wavenumber_per_cm": 145, "stiff_vibrations_per_cm": [1552, 1996, 2057, 2132, 2179, 2186, 2208, 2221], "bonded_neighbours_Å": {"Si3": "Si4 2.37, Si27 2.44, Si31 2.46, Si296 2.62", "Si4": "H304 1.69, Si3 2.37, Si28 2.42, Si32 2.43, Si295 2.88", "Si295": "H305 1.50, H304 1.63, Si300 2.38, Si296 2.49, Si4 2.88", "Si296": "H297 1.49, H299 1.51, H298 1.51, Si295 2.49, Si3 2.62"}, "loewdin_charges_e": {"Si3": -0.04, "Si4": 0.21, "Si295": 0.25, "Si296": 0.38, "mean of all atoms": 0.04}, "gap_eV": {"r²SCAN+rVV10": 0.8, "HSE06-D3(BJ)": 1.18}, "dipole_e_Å": 0.36, "other_bonds_since_the_reactants": "Si4–H304 formed"}, {"state": "the path's end", "is": "a minimum", "energy_eV": -2.61, "lengths_Å": {"Si295–Si4": 2.36, "Si296–Si3": 2.34, "Si295–Si296": 4.18}, "stiff_vibrations_per_cm": [2173, 2186, 2194, 2196, 2204, 2208, 2212, 2221], "bonded_neighbours_Å": {"Si3": "Si296 2.34, Si4 2.43, Si27 2.45, Si31 2.46", "Si4": "Si295 2.36, Si3 2.43, Si28 2.44, Si32 2.46", "Si295": "H305 1.49, H304 1.49, Si300 2.34, Si4 2.36", "Si296": "H297 1.49, H298 1.49, H299 1.49, Si3 2.34"}, "loewdin_charges_e": {"Si3": 0.03, "Si4": 0.03, "Si295": 0.25, "Si296": 0.4, "mean of all atoms": 0.04}, "gap_eV": {"r²SCAN+rVV10": 1.41, "HSE06-D3(BJ)": 1.85}, "dipole_e_Å": 0.46}]}, "structures": {"about": "Positions in Å of the reacting groups and the atoms that hold them, with the vacuum along +z. The slab is periodic in its plane, so two bonded atoms may be printed a cell apart. The minima and saddles are r²SCAN+rVV10's.", "the path's start": "Si3 8.28 15.05 15.12; Si4 10.59 15.08 14.59; Si27 7.75 13.17 13.60; Si28 11.48 13.07 13.55; Si31 7.81 17.12 13.84; Si32 11.41 17.23 13.76; Si295 10.89 15.62 17.48; Si296 9.54 13.95 18.41; H297 9.47 12.80 17.47; H298 10.20 13.49 19.66; H299 8.19 14.47 18.73; Si300 12.96 16.11 18.48; H301 13.73 17.01 17.59; H302 12.72 16.78 19.78; H303 13.72 14.85 18.70; H304 11.43 15.03 16.14; H305 10.19 16.88 17.14", "the saddle": "Si3 8.35 15.04 14.96; Si4 10.69 15.09 14.64; Si27 7.73 13.13 13.57; Si28 11.48 13.07 13.55; Si31 7.80 17.16 13.84; Si32 11.43 17.24 13.78; Si295 10.30 15.78 17.41; Si296 8.13 14.55 17.53; H297 8.57 13.13 17.40; H298 8.06 14.83 19.01; H299 6.65 14.62 17.25; Si300 12.21 16.40 18.67; H301 13.25 17.01 17.80; H302 11.79 17.41 19.69; H303 12.80 15.23 19.37; H304 11.12 14.96 16.27; H305 9.99 17.05 16.67", "the path's end": "Si3 8.41 15.07 14.91; Si4 10.84 15.06 14.91; Si27 7.76 13.13 13.56; Si28 11.46 13.13 13.54; Si31 7.81 17.18 13.80; Si32 11.42 17.18 13.81; Si295 11.80 14.86 17.06; Si296 7.63 15.09 17.12; H297 7.98 13.83 17.82; H298 8.21 16.24 17.86; H299 6.15 15.23 17.12; Si300 13.04 16.75 17.66; H301 13.66 17.34 16.45; H302 12.16 17.77 18.28; H303 14.12 16.40 18.62; H304 12.70 13.68 17.02; H305 10.76 14.59 18.09"}, "run_times": ["relaxations with the learned potential PET-MAD and D3(BJ) (294 atoms): 118 s on 8 vCPUs (AMD EPYC).", "search for the step's paths with the learned potential PET-MAD and D3(BJ) (305 atoms): 8,592 s on 16 vCPUs (Intel Xeon).", "r²SCAN+rVV10 relaxation in our DFT code, with the learned potential PET-MAD choosing the steps, 2 runs (294 atoms): 269 to 289 s each on 16 vCPUs (AMD EPYC).", "a run of our DFT code that needed more memory, 3 runs (294 to 305 atoms): 189 to 565 s each on 16 vCPUs (AMD EPYC, Intel Xeon).", "r²SCAN+rVV10 single point in our DFT code, with a search for lower electronic states, 8 runs (294 to 305 atoms): 359 to 1,136 s each on 32 vCPUs (AMD EPYC, AMD EPYC 9755, Intel Xeon).", "r²SCAN+rVV10 relaxation of a molecule in our DFT code, with the learned potential PET-MAD choosing the steps (11 atoms): 22 s on 8 vCPUs (AMD EPYC).", "r²SCAN+rVV10 single point of a molecule in our DFT code, with a search for lower electronic states (11 atoms): 31 s on 8 vCPUs (AMD EPYC).", "r²SCAN+rVV10 search for saddles and their ends in our DFT code, with the learned potential PET-MAD choosing the steps (305 atoms): 9,038 s on 32 vCPUs (Intel Xeon).", "r²SCAN+rVV10 relaxation in our DFT code, with the learned potential PET-MAD choosing the steps, 3 runs (305 atoms): 410 to 713 s each on 32 vCPUs (AMD EPYC, Intel Xeon).", "rev-vdW-DF2 single point of a molecule in our DFT code, with a search for lower electronic states (11 atoms): 13 s on 8 vCPUs (AMD EPYC).", "RPBE single point of a molecule in our DFT code, with a search for lower electronic states (11 atoms): 8 s on 8 vCPUs (AMD EPYC).", "HSE06-D3(BJ) single point of a molecule in our DFT code, with a search for lower electronic states (11 atoms): 28 s on 8 vCPUs (AMD EPYC).", "rev-vdW-DF2 single point in our DFT code, with a search for lower electronic states (294 atoms): 300 s on 32 vCPUs (AMD EPYC).", "RPBE single point in our DFT code, with a search for lower electronic states (294 atoms): 329 s on 32 vCPUs (AMD EPYC).", "HSE06-D3(BJ) single point in our DFT code, with a search for lower electronic states (294 atoms): 73 s on one H200.", "rev-vdW-DF2 single points on 3 structures in our DFT code, with a search for lower electronic states (305 atoms): 555 s on 32 vCPUs (Intel Xeon).", "RPBE single points on 3 structures in our DFT code, with a search for lower electronic states (305 atoms): 3,215 s on 16 vCPUs (Intel Xeon).", "HSE06-D3(BJ) single points on 3 structures in our DFT code, with a search for lower electronic states (305 atoms): 155 s on one H100.", "r²SCAN+rVV10 force constants by finite differences in our DFT code, 4 runs (294 to 305 atoms): 1,697 to 12,386 s each on 16 vCPUs (AMD EPYC, Intel Xeon).", "r²SCAN+rVV10 force constants by finite differences in our DFT code (11 atoms): 328 s on 8 vCPUs (AMD EPYC).", "single points of a molecule or a capped cluster in HSE06-D3(BJ), ωB97M-V, r²SCAN+rVV10, in a triple-zeta basis, in our DFT code, 5 runs (11 to 32 atoms): 5 to 115 s each on 8 vCPUs (AMD EPYC, Intel Xeon).", "CCSD(T) of a molecule or a capped cluster in a triple-zeta basis, with MP2 in a quadruple-zeta one, in our DFT code, 4 runs (21 to 32 atoms): 79 to 946 s each on 32 vCPUs (AMD EPYC, Intel Xeon).", "CCSD(T) of a molecule or a capped cluster in a triple-zeta basis, with MP2 in a quadruple-zeta one, in our DFT code (11 atoms): 20 s on 8 vCPUs (AMD EPYC)."]}